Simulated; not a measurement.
{"formula": "AgB2O4", "space_group": "I-42d", "property": "piezoelectric response", "method": {"name": "r²SCAN, from the Berry phases and stresses of strained cells, the Born charges and the vibrations at Γ, at 0 K, with those charges from Berry phases, and with the electronic permittivity in HSE06, in its magnetic order and averaged over that order's domains", "program": "dft", "known_error": "In our tests of r²SCAN on three crystals like wurtzite, d₃₃ was 2 to 20% from the measured one, and a soft crystal's coefficients, or those whose electrons' and atoms' parts largely cancel, can be much further off; none of those tests was on a magnet."}, "notes": ["Perturbation theory here doesn't take r²SCAN with spin, so the electronic permittivity, on which k² and g rest in part, is HSE06's. In our tests HSE06's electronic permittivity was 5% below the measured one in MnO, and 7 to 25% below PBEsol+U's in four oxides.", "The coefficients are the independent ones of one structural domain, in Voigt's notation, with x along a and y in the plane of a and b. e is for a held strain, and d for a free crystal. Both change sign in the inverted crystal.", "The remaining notes are on the crystal's structure and ground state.", "r²SCAN can choose the wrong magnetic order, or give one to a crystal that really has none."], "caution": "The crystal's structure or ground state is in some doubt; see the notes after the results.", "values": {"largest_longitudinal_e_C_per_m2": 0.16, "largest_longitudinal_d_pC_per_N": 1.0, "largest_shear_d_pC_per_N": 2.3, "size_of_hydrostatic_d_pC_per_N": 0.0, "largest_longitudinal_g_mV_m_per_N": 15.7, "largest_thickness_coupling_k2_percent": 0.1, "largest_shear_thickness_coupling_k2_percent": 0.4, "largest_clamped_film_e31f_C_per_m2": 0.2, "largest_harvesting_figure_GPa": 0.63, "e_C_per_m2": {"e14": 0.13, "e36": 0.16}, "d_pC_per_N": {"d14": 1.5, "d36": 2.3}, "elastic_constants_GPa": {"C11": 350, "C12": 90.8, "C13": 97.8, "C33": 274, "C44": 86.4, "C66": 69.0}}, "structure": {"cell": {"a": 11.909, "c": 5.828}, "sites": [["Ag", "4a", 0, 0, 0], ["Ag", "8d", 0.4194, 0.25, 0.125], ["B", "8d", 0.9997, 0.25, 0.125], ["B", "16e", 0.1492, 0.6851, 0.4451], ["O", "8d", 0.2448, 0.25, 0.125], ["O", "8d", 0.5944, 0.25, 0.125], ["O", "16e", 0.0694, 0.6685, 0.2531], ["O", "16e", 0.0724, 0.1821, 0.2794]], "relaxed_in": "r²SCAN", "starting_structure": "a guess, made by putting other elements into another crystal's structure, and relaxing or resizing it with learned potentials"}, "ground_state": {"method": "r²SCAN", "program": "dft", "energy_above_hull_meV_per_atom": 0, "magnetic_order": "ferrimagnetic", "kind_of_order_is_decided_in_this_method": false}, "notes_on_the_results": {"notes": ["The longitudinal e is largest in size along (x, y, z) = (0.58, 0.58, 0.58), at +0.16 C/m². Of that, +0.38 comes from the electrons with the atoms held, and −0.22 from the atoms' shifts.", "A plate's most nearly longitudinal thickness vibration has a coupling k² of up to 0.1%, with the plate's normal along (x, y, z) = (0.57, 0.57, 0.59). Along it, the static permittivity with the cell held is 7.3, and the stiffness against stretching is 279 GPa. A shear thickness vibration's k² is up to 0.4%, with the normal along (x, y, z) = (0.73, 0.00, 0.69). Its motion is along (x, y, z) = (0.00, 1.00, 0.00), with an e of 0.14 C/m² in size and a stiffness at zero field of 77.1 GPa. The static permittivity along that normal is 7.3.", "In a film that its substrate holds in the plane, the transverse coefficient e₃₁,f, which is the charge on its faces for a stretch in the plane, is up to 0.20 C/m² in size, with the film's normal along (x, y, z) = (0.42, 0.42, 0.81). With that normal, e₃₁,f is −0.20 C/m² for a stretch along (x, y, z) = (0.71, −0.71, 0.00), against −0.03 for one across that. Of the −0.20, −0.41 comes from the electrons with the atoms held, and +0.21 from the atoms' shifts, to which the vibration at 925 cm⁻¹ (79% B and 21% O, by kinetic energy) gives +0.18. The harvesting figure e₃₁,f²/ε is up to 0.63 GPa, with the normal along (x, y, z) = (0.42, 0.42, 0.80), where the film's relative permittivity is 7.3.", "In size, the largest longitudinal d is 1.0 pC/N, along (x, y, z) = (0.58, 0.58, 0.58). The largest voltage coefficient g of a plate with electrodes on its faces, which is d over the free crystal's permittivity, both along its normal, is 15.7 mV m/N, along (x, y, z) = (0.58, 0.58, 0.57). The largest shear coefficient of any cut is 2.3 pC/N in size, with the field along c, and the shear in the plane normal to the field. The crystal isn't polar, so an equal pressure on all sides gives no polarisation.", "For comparison, the crystal was relaxed again and calculated wholly in PBEsol, with a U of 5 eV on Ag. Its volume there is 0.2% larger. Its gap on the k-mesh is then 0.64 eV. That gives a largest longitudinal e of 0.12 C/m² and d of 0.8 pC/N. That relaxation, and any run in PBEsol with phonons or Berry phases, count in this record's times, but not in its values.", "The remaining notes are on the crystal's structure and ground state.", "The magnetic order is undecided, since the lowest states are too close to rank with confidence.", "Without a U, the gap in r²SCAN of a compound with moments on an open d shell can be several times too narrow."]}, "run_times": {"this_property": ["r²SCAN finite-difference Γ-point phonons with their ground state (42 atoms, 160 k-points, spin-polarised): 60 min on 16 vCPUs (AMD EPYC).", "r²SCAN single point with Berry-phase polarisation, 70 runs (42 atoms, spin-polarised): from 94 s (8×8×8 k-mesh) to 10 min (7×7×7 k-mesh) on 16 vCPUs, summing to 5.6 h.", "HSE06 single point (42 atoms, 24 k-points, spin-polarised): 2.1 min on 16 vCPUs (AMD EPYC).", "HSE06 DFPT permittivity and Born charges with their ground state (42 atoms, 24 k-points, further k-points of its own for the field's response, spin-polarised): 19 min on 32 vCPUs (Intel Xeon).", "PBEsol+U single point, 2 runs (42 atoms, 24 k-points, spin-polarised): 45 to 46 s each on 4 vCPUs (AMD EPYC).", "PBEsol+U single point, 2 runs (42 atoms, spin-polarised): 41 s (160 k-points) and 44 s (192 k-points) on 16 vCPUs (AMD EPYC).", "PBEsol+U search for the lowest filling of the orbitals (42 atoms, 3×3×3 k-mesh, spin-polarised, light settings): 57 s on 4 vCPUs (AMD EPYC).", "PBEsol+U relaxation (42 atoms, 45 k-points, spin-polarised, 5 steps): 25 s on 16 vCPUs (AMD EPYC).", "PBEsol+U single point with band energies, 2 runs (42 atoms, 160 k-points, spin-polarised): 42 s (bands at 9 k-points) and 82 s (bands at 61 k-points) on 16 vCPUs (AMD EPYC).", "PBEsol+U DFPT Γ-point phonons, permittivity and Born charges with their ground state (42 atoms, 160 k-points, further k-points of its own for the field's response, spin-polarised): 17 min on 16 vCPUs (AMD EPYC).", "PBEsol+U single point with Berry-phase polarisation, 5 runs (42 atoms, 8×8×8 k-mesh, spin-polarised): 75 s to 4.8 min each on 16 vCPUs (AMD EPYC), summing to 15 min.", "Together these used 125 vCPU-hours."]}}